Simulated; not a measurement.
{"series": "dissociative adsorption, as the crystal changes (reaction: H₂S(g) → SH* + H*; face: (111)A-2×2; cover of the other sites: none; site: two bonded surface atoms)", "what_changes": "the crystal", "about": "These values are gathered from the members' own records, and the series may have further members that aren't given here. A pair of members is compared in the methods that have both. The methods disagree on it if two put it in opposite orders, each by more than any stated margin, and it's otherwise too close to tell if one is within that margin. Signs are counted likewise. A percentage is null where the mean size is within the margin. Agreement between methods doesn't show that they're right.", "quantities": [{"quantity": "the barrier from the lowest earlier minimum on the surface to the saddle, in eV", "methods_and_checks": ["Plane-wave PAW DFT on slabs in the DFT code, with no zero-point terms. A learned potential proposed the structures, r²SCAN+rVV10 converged them, and any other method is a single point on those. This sort of step missed our check against measurements. Against 3 measured activation energies of hydrides' and HCl's sticking on Si(001) and Ge(001), with zero-point terms added and the lowest of our mechanisms for each, r²SCAN+rVV10 was off by 0.33 eV on average (98% of their mean size), and too low in each. On the same structures the error was 0.26 eV (77%) in HSE06-D3(BJ), 0.21 eV (62%) in rev-vdW-DF2, 0.19 eV (57%) in RPBE. An apparent activation energy of sticking is only a rough measure of the saddle's energy from the gas. RPBE has no dispersion term, so can put a state that dispersion binds, as it does a large adsorbed molecule, far too high. The methods' agreement is therefore also counted without it."], "members": [{"member": "GaAs, at two bonded surface atoms (bare Ga and bare As)", "r²SCAN+rVV10": 0.65, "HSE06-D3(BJ)": 0.71, "rev-vdW-DF2": 0.66, "RPBE": 0.71, "ωB97M-V": 0.94}, {"member": "InP, at two bonded surface atoms (bare In and bare P)", "r²SCAN+rVV10": 0.44, "HSE06-D3(BJ)": 0.49, "rev-vdW-DF2": 0.44, "RPBE": 0.48, "ωB97M-V": 0.76}], "agreement": {"margin": 0.03, "all methods but RPBE": {"on_each_member's_sign": {"agree": 2, "disagree": 0}, "on_each_pair's_order": {"agree": 1, "disagree": 0}}, "all methods": {"on_each_member's_sign": {"agree": 2, "disagree": 0}, "on_each_pair's_order": {"agree": 1, "disagree": 0}}, "HSE06-D3(BJ) against r²SCAN+rVV10": {"on_each_member's_sign": {"agree": 2, "disagree": 0}, "on_each_pair's_order": {"agree": 1, "disagree": 0}, "mean_difference": 0.055, "mean_absolute_difference_as_percent_of_the_mean_size": 10.1, "mean_absolute_difference_in_changes_between_members_as_percent_of_their_mean_size": 4.8}, "rev-vdW-DF2 against r²SCAN+rVV10": {"on_each_member's_sign": {"agree": 2, "disagree": 0}, "on_each_pair's_order": {"agree": 1, "disagree": 0}, "mean_difference": 0.005, "mean_absolute_difference_as_percent_of_the_mean_size": 0.9, "mean_absolute_difference_in_changes_between_members_as_percent_of_their_mean_size": 4.8}, "ωB97M-V against r²SCAN+rVV10": {"on_each_member's_sign": {"agree": 2, "disagree": 0}, "on_each_pair's_order": {"agree": 1, "disagree": 0}, "mean_difference": 0.305, "mean_absolute_difference_as_percent_of_the_mean_size": 56.0, "mean_absolute_difference_in_changes_between_members_as_percent_of_their_mean_size": 14.3}, "RPBE against r²SCAN+rVV10": {"on_each_member's_sign": {"agree": 2, "disagree": 0}, "on_each_pair's_order": {"agree": 1, "disagree": 0}, "mean_difference": 0.05, "mean_absolute_difference_as_percent_of_the_mean_size": 9.2, "mean_absolute_difference_in_changes_between_members_as_percent_of_their_mean_size": 9.5}}}, {"quantity": "the largest rise on the whole way from the reactants to the products, any desorption included, in eV", "methods_and_checks": ["Plane-wave PAW DFT on slabs in the DFT code, with no zero-point terms. A learned potential proposed the structures, r²SCAN+rVV10 converged them, and any other method is a single point on those. This sort of step missed our check against measurements. Against 3 measured activation energies of hydrides' and HCl's sticking on Si(001) and Ge(001), with zero-point terms added and the lowest of our mechanisms for each, r²SCAN+rVV10 was off by 0.33 eV on average (98% of their mean size), and too low in each. On the same structures the error was 0.26 eV (77%) in HSE06-D3(BJ), 0.21 eV (62%) in rev-vdW-DF2, 0.19 eV (57%) in RPBE. An apparent activation energy of sticking is only a rough measure of the saddle's energy from the gas. RPBE has no dispersion term, so can put a state that dispersion binds, as it does a large adsorbed molecule, far too high. The methods' agreement is therefore also counted without it."], "members": [{"member": "GaAs, at two bonded surface atoms (bare Ga and bare As)", "r²SCAN+rVV10": 0.65, "HSE06-D3(BJ)": 0.71, "rev-vdW-DF2": 0.66, "RPBE": 0.71, "ωB97M-V": 0.94}, {"member": "InP, at two bonded surface atoms (bare In and bare P)", "r²SCAN+rVV10": 0.44, "HSE06-D3(BJ)": 0.49, "rev-vdW-DF2": 0.44, "RPBE": 0.48, "ωB97M-V": 0.76}], "agreement": {"margin": 0.03, "all methods but RPBE": {"on_each_member's_sign": {"agree": 2, "disagree": 0}, "on_each_pair's_order": {"agree": 1, "disagree": 0}}, "all methods": {"on_each_member's_sign": {"agree": 2, "disagree": 0}, "on_each_pair's_order": {"agree": 1, "disagree": 0}}, "HSE06-D3(BJ) against r²SCAN+rVV10": {"on_each_member's_sign": {"agree": 2, "disagree": 0}, "on_each_pair's_order": {"agree": 1, "disagree": 0}, "mean_difference": 0.055, "mean_absolute_difference_as_percent_of_the_mean_size": 10.1, "mean_absolute_difference_in_changes_between_members_as_percent_of_their_mean_size": 4.8}, "rev-vdW-DF2 against r²SCAN+rVV10": {"on_each_member's_sign": {"agree": 2, "disagree": 0}, "on_each_pair's_order": {"agree": 1, "disagree": 0}, "mean_difference": 0.005, "mean_absolute_difference_as_percent_of_the_mean_size": 0.9, "mean_absolute_difference_in_changes_between_members_as_percent_of_their_mean_size": 4.8}, "ωB97M-V against r²SCAN+rVV10": {"on_each_member's_sign": {"agree": 2, "disagree": 0}, "on_each_pair's_order": {"agree": 1, "disagree": 0}, "mean_difference": 0.305, "mean_absolute_difference_as_percent_of_the_mean_size": 56.0, "mean_absolute_difference_in_changes_between_members_as_percent_of_their_mean_size": 14.3}, "RPBE against r²SCAN+rVV10": {"on_each_member's_sign": {"agree": 2, "disagree": 0}, "on_each_pair's_order": {"agree": 1, "disagree": 0}, "mean_difference": 0.05, "mean_absolute_difference_as_percent_of_the_mean_size": 9.2, "mean_absolute_difference_in_changes_between_members_as_percent_of_their_mean_size": 9.5}}}, {"quantity": "the saddle's energy from the gas, in eV", "methods_and_checks": ["Plane-wave PAW DFT on slabs in the DFT code, with no zero-point terms. A learned potential proposed the structures, r²SCAN+rVV10 converged them, and any other method is a single point on those. This sort of step missed our check against measurements. Against 3 measured activation energies of hydrides' and HCl's sticking on Si(001) and Ge(001), with zero-point terms added and the lowest of our mechanisms for each, r²SCAN+rVV10 was off by 0.33 eV on average (98% of their mean size), and too low in each. On the same structures the error was 0.26 eV (77%) in HSE06-D3(BJ), 0.21 eV (62%) in rev-vdW-DF2, 0.19 eV (57%) in RPBE. An apparent activation energy of sticking is only a rough measure of the saddle's energy from the gas. RPBE has no dispersion term, so can put a state that dispersion binds, as it does a large adsorbed molecule, far too high. The methods' agreement is therefore also counted without it."], "members": [{"member": "GaAs, at two bonded surface atoms (bare Ga and bare As)", "r²SCAN+rVV10": 0.2, "HSE06-D3(BJ)": 0.21, "rev-vdW-DF2": 0.3, "RPBE": 0.7, "ωB97M-V": 0.52}, {"member": "InP, at two bonded surface atoms (bare In and bare P)", "r²SCAN+rVV10": -0.01, "HSE06-D3(BJ)": 0.01, "rev-vdW-DF2": 0.08, "RPBE": 0.43, "ωB97M-V": 0.32}], "agreement": {"margin": 0.03, "all methods but RPBE": {"on_each_member's_sign": {"agree": 1, "disagree": 0, "too_close_to_tell": 1}, "on_each_pair's_order": {"agree": 1, "disagree": 0}}, "all methods": {"on_each_member's_sign": {"agree": 1, "disagree": 0, "too_close_to_tell": 1}, "on_each_pair's_order": {"agree": 1, "disagree": 0}}, "HSE06-D3(BJ) against r²SCAN+rVV10": {"on_each_member's_sign": {"agree": 1, "disagree": 0, "too_close_to_tell": 1}, "on_each_pair's_order": {"agree": 1, "disagree": 0}, "mean_difference": 0.015, "mean_absolute_difference_as_percent_of_the_mean_size": 14.3, "mean_absolute_difference_in_changes_between_members_as_percent_of_their_mean_size": 4.8}, "rev-vdW-DF2 against r²SCAN+rVV10": {"on_each_member's_sign": {"agree": 1, "disagree": 0, "too_close_to_tell": 1}, "on_each_pair's_order": {"agree": 1, "disagree": 0}, "mean_difference": 0.095, "mean_absolute_difference_as_percent_of_the_mean_size": 90.5, "mean_absolute_difference_in_changes_between_members_as_percent_of_their_mean_size": 4.8}, "ωB97M-V against r²SCAN+rVV10": {"on_each_member's_sign": {"agree": 1, "disagree": 0, "too_close_to_tell": 1}, "on_each_pair's_order": {"agree": 1, "disagree": 0}, "mean_difference": 0.325, "mean_absolute_difference_as_percent_of_the_mean_size": 309.5, "mean_absolute_difference_in_changes_between_members_as_percent_of_their_mean_size": 4.8}, "RPBE against r²SCAN+rVV10": {"on_each_member's_sign": {"agree": 1, "disagree": 0, "too_close_to_tell": 1}, "on_each_pair's_order": {"agree": 1, "disagree": 0}, "mean_difference": 0.47, "mean_absolute_difference_as_percent_of_the_mean_size": 447.6, "mean_absolute_difference_in_changes_between_members_as_percent_of_their_mean_size": 28.6}}}, {"quantity": "the adsorption energy, in eV", "methods_and_checks": ["Plane-wave PAW DFT on slabs in the DFT code, with no zero-point terms. A learned potential proposed the structures, r²SCAN+rVV10 converged them, and any other method is a single point on those. This sort of step missed our check against measurements. Against 3 measured activation energies of hydrides' and HCl's sticking on Si(001) and Ge(001), with zero-point terms added and the lowest of our mechanisms for each, r²SCAN+rVV10 was off by 0.33 eV on average (98% of their mean size), and too low in each. On the same structures the error was 0.26 eV (77%) in HSE06-D3(BJ), 0.21 eV (62%) in rev-vdW-DF2, 0.19 eV (57%) in RPBE. An apparent activation energy of sticking is only a rough measure of the saddle's energy from the gas. RPBE has no dispersion term, so can put a state that dispersion binds, as it does a large adsorbed molecule, far too high. The methods' agreement is therefore also counted without it."], "members": [{"member": "GaAs, at two bonded surface atoms (bare Ga and bare As)", "r²SCAN+rVV10": -0.45, "HSE06-D3(BJ)": -0.5, "rev-vdW-DF2": -0.36, "RPBE": -0.01, "ωB97M-V": -0.42}, {"member": "InP, at two bonded surface atoms (bare In and bare P)", "r²SCAN+rVV10": -0.45, "HSE06-D3(BJ)": -0.49, "rev-vdW-DF2": -0.37, "RPBE": -0.05, "ωB97M-V": -0.43}], "agreement": {"margin": 0.03, "all methods but RPBE": {"on_each_member's_sign": {"agree": 2, "disagree": 0}, "on_each_pair's_order": {"agree": 0, "disagree": 0, "too_close_to_tell": 1}}, "all methods": {"on_each_member's_sign": {"agree": 1, "disagree": 0, "too_close_to_tell": 1}, "on_each_pair's_order": {"agree": 0, "disagree": 0, "too_close_to_tell": 1}}, "HSE06-D3(BJ) against r²SCAN+rVV10": {"on_each_member's_sign": {"agree": 2, "disagree": 0}, "on_each_pair's_order": {"agree": 0, "disagree": 0, "too_close_to_tell": 1}, "mean_difference": -0.045, "mean_absolute_difference_as_percent_of_the_mean_size": 10.0, "mean_absolute_difference_in_changes_between_members_as_percent_of_their_mean_size": null}, "rev-vdW-DF2 against r²SCAN+rVV10": {"on_each_member's_sign": {"agree": 2, "disagree": 0}, "on_each_pair's_order": {"agree": 0, "disagree": 0, "too_close_to_tell": 1}, "mean_difference": 0.085, "mean_absolute_difference_as_percent_of_the_mean_size": 18.9, "mean_absolute_difference_in_changes_between_members_as_percent_of_their_mean_size": null}, "ωB97M-V against r²SCAN+rVV10": {"on_each_member's_sign": {"agree": 2, "disagree": 0}, "on_each_pair's_order": {"agree": 0, "disagree": 0, "too_close_to_tell": 1}, "mean_difference": 0.025, "mean_absolute_difference_as_percent_of_the_mean_size": 5.6, "mean_absolute_difference_in_changes_between_members_as_percent_of_their_mean_size": null}, "RPBE against r²SCAN+rVV10": {"on_each_member's_sign": {"agree": 1, "disagree": 0, "too_close_to_tell": 1}, "on_each_pair's_order": {"agree": 0, "disagree": 0, "too_close_to_tell": 1}, "mean_difference": 0.42, "mean_absolute_difference_as_percent_of_the_mean_size": 93.3, "mean_absolute_difference_in_changes_between_members_as_percent_of_their_mean_size": null}}}, {"quantity": "the reaction energy, in eV", "methods_and_checks": ["Plane-wave PAW DFT on slabs in the DFT code, with no zero-point terms. A learned potential proposed the structures, r²SCAN+rVV10 converged them, and any other method is a single point on those. This sort of step missed our check against measurements. Against 3 measured activation energies of hydrides' and HCl's sticking on Si(001) and Ge(001), with zero-point terms added and the lowest of our mechanisms for each, r²SCAN+rVV10 was off by 0.33 eV on average (98% of their mean size), and too low in each. On the same structures the error was 0.26 eV (77%) in HSE06-D3(BJ), 0.21 eV (62%) in rev-vdW-DF2, 0.19 eV (57%) in RPBE. An apparent activation energy of sticking is only a rough measure of the saddle's energy from the gas. RPBE has no dispersion term, so can put a state that dispersion binds, as it does a large adsorbed molecule, far too high. The methods' agreement is therefore also counted without it."], "members": [{"member": "GaAs, at two bonded surface atoms (bare Ga and bare As)", "r²SCAN+rVV10": -0.68, "HSE06-D3(BJ)": -0.73, "rev-vdW-DF2": -0.45, "RPBE": -0.14, "ωB97M-V": -0.64}, {"member": "InP, at two bonded surface atoms (bare In and bare P)", "r²SCAN+rVV10": -1.02, "HSE06-D3(BJ)": -1.08, "rev-vdW-DF2": -0.83, "RPBE": -0.6, "ωB97M-V": -1.01}], "agreement": {"margin": 0.03, "all methods but RPBE": {"on_each_member's_sign": {"agree": 2, "disagree": 0}, "on_each_pair's_order": {"agree": 1, "disagree": 0}}, "all methods": {"on_each_member's_sign": {"agree": 2, "disagree": 0}, "on_each_pair's_order": {"agree": 1, "disagree": 0}}, "HSE06-D3(BJ) against r²SCAN+rVV10": {"on_each_member's_sign": {"agree": 2, "disagree": 0}, "on_each_pair's_order": {"agree": 1, "disagree": 0}, "mean_difference": -0.055, "mean_absolute_difference_as_percent_of_the_mean_size": 6.5, "mean_absolute_difference_in_changes_between_members_as_percent_of_their_mean_size": 2.9}, "rev-vdW-DF2 against r²SCAN+rVV10": {"on_each_member's_sign": {"agree": 2, "disagree": 0}, "on_each_pair's_order": {"agree": 1, "disagree": 0}, "mean_difference": 0.21, "mean_absolute_difference_as_percent_of_the_mean_size": 24.7, "mean_absolute_difference_in_changes_between_members_as_percent_of_their_mean_size": 11.8}, "ωB97M-V against r²SCAN+rVV10": {"on_each_member's_sign": {"agree": 2, "disagree": 0}, "on_each_pair's_order": {"agree": 1, "disagree": 0}, "mean_difference": 0.025, "mean_absolute_difference_as_percent_of_the_mean_size": 2.9, "mean_absolute_difference_in_changes_between_members_as_percent_of_their_mean_size": 8.8}, "RPBE against r²SCAN+rVV10": {"on_each_member's_sign": {"agree": 2, "disagree": 0}, "on_each_pair's_order": {"agree": 1, "disagree": 0}, "mean_difference": 0.48, "mean_absolute_difference_as_percent_of_the_mean_size": 56.5, "mean_absolute_difference_in_changes_between_members_as_percent_of_their_mean_size": 35.3}}}]}